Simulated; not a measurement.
{"formula": "Ba2TbSbO6", "space_group": "Fm-3m", "property": "refractive index and optical absorption", "method": {"name": "r²SCAN by independent particles, moved to HSE06's gap, without excitons, local fields, phonons or spin–orbit coupling", "program": "our DFT code"}, "notes": ["If p, d or f levels of Sb form a band edge, spin–orbit coupling mixes them, which can brighten a weak or forbidden transition, though not one that parity forbids. The 4f electrons of Tb are held in the core, so every transition from or to them is missing, and the real crystal can absorb light below these onsets.", "The remaining notes are on the crystal's structure and ground state.", "Tb is calculated as trivalent, with its 4f electrons held in the core, so their moment and levels are left out. Its PAW file is pslibrary's, regenerated with an added f projector that was set by agreement with VASP.", "The gap in r²SCAN is usually too narrow, but the 4f levels that are left out, above all Pr's and Tb's, can really lie inside a wide gap, and make the real one narrower still.", "The ground state's values with spin–orbit coupling are our DFT code's without it, plus the changes that VASP finds in r²SCAN, since our DFT code can't add it with our PAW files that hold 4f electrons in the core."], "structure": {"cell": {"a": 8.458}, "sites": [["Ba", "8c", 0.25, 0.25, 0.25], ["Tb", "4a", 0, 0, 0], ["Sb", "4b", 0.5, 0.5, 0.5], ["O", "24e", 0.2646, 0, 0]], "relaxed_in": "r²SCAN", "starting_structure": "a measured one from the Crystallography Open Database"}, "values": {"refractive_index_at_long_wavelengths": 1.93, "electronic_permittivity": 3.74, "refractive_index_at_589_nm": 1.96, "abbe_number": 46, "onset_of_direct_absorption_at_1_per_μm_eV": 6.22, "onset_above_band_gap_eV": 0.55, "onset_of_direct_absorption_at_10_per_μm_eV": 6.74, "direct_absorption_at_589_nm_per_μm": 0, "efficiency_of_an_ideal_solar_cell_0.5_μm_thick_by_direct_absorption_percent": 0.0}, "ground_state": {"method": "r²SCAN", "program": "our DFT code", "energy_above_hull_meV_per_atom": 0, "magnetic_order_without_4f_moments": "none"}, "notes_on_the_results": {"notes": ["Every transition is moved up by 0.96 eV, which makes the least direct gap 5.66 eV, as in HSE06. That is also its band gap.", "The transition across r²SCAN's least direct gap, at Γ, is forbidden or nearly so: its Kane energy 2|p|²/m is under 0.01 eV. The first transition at that point whose mean Kane energy is 1 eV or more lies 0.54 eV higher.", "Direct absorption that is under 1 per μm, but can still matter in a thick piece, begins at the least direct gap of 5.66 eV.", "Up to 13 eV, the mean ε₂, smoothed, has peaks of 6.9 at 7.8 eV and 4.7 at 10.1 eV.", "The onsets share the error of HSE06's gap. In our tests on crystals other than halides to which it gave 4 to 6 eV, HSE06 missed 14 measured band gaps by 0.4 eV on average, nearly always too narrow, and 28 edges of absorption by as much, either way."], "on_the_method": {"known_error": "We have no test with 4f electrons held in the core, and in our tests on 54 other crystals with direct gaps over 1.2 eV, it missed the refractive index measured below the gap by 3% on average."}}, "run_times": {"this_property": ["Our DFT code, HSE06 single point with band energies (10 atoms, 4×4×4 k-mesh, bands at 1 k-point): 20 s on 16 vCPUs (AMD EPYC).", "Our DFT code, r²SCAN single point with independent-particle optics, 2 runs (10 atoms, 5×5×5 k-mesh): 6 s (1 k-point for the optics, 36 empty bands) and 81 s (48 empty bands) on 4 vCPUs.", "Together these used 11 vCPU-minutes."]}}